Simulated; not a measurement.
{"formula": "CePt2Sn2", "space_group": "P4/nmm", "property": "electric field gradients and quadrupole couplings", "method": {"name": "r²SCAN", "program": "our DFT code", "known_error": "In our tests on 74 crystals, none a known magnet or with a U, 83 quadrupole couplings lay typically 10% from the measured ones, but small ones can be far off, and in four salts with nearly degenerate d orbitals Fe's Mössbauer splittings were mostly 1.6 to 3 times too large."}, "notes": ["The gradients are for atoms at rest. Vzz is the tensor's principal value of largest size. A site's number counts its element's sites in the structure's order. The gradients are calculated with harder PAW data than usual, which can change the gradients at elements other than Pt by about a tenth.", "Spin–orbit coupling is left out, which can move the gradients at and beside Ce, Pt and Sn. In our tests it moved some heavy elements' by next to nothing, and Bi's in Bi₂Se₃ by over half.", "The gradients are those of the magnetic state, whose order, uneven filling of the orbitals or slight distortion can give a site a gradient or an asymmetry that the structure's symmetry forbids. Where it makes a site's atoms differ, the largest is given.", "The remaining notes are on the crystal's structure and ground state.", "A real form can lie above another if it is made at high pressure or temperature. DFT can also misrank two forms, as r²SCAN puts rutile above anatase, and hcp Co above bcc.", "r²SCAN leaves the 4f electron of trivalent Ce at the Fermi level, which can make an insulator a metal. A partly filled 4f shell has several states in r²SCAN, and a calculation can end in one that is up to 0.1 eV per atom above the lowest.", "r²SCAN can give a metal moments that are too large, or that the real one lacks, and can choose the wrong order."], "caution": "Some of these results are doubtful; see the notes after them.", "values": {"sites": {"Ce": {"Vzz_1e21_V_per_m2": null}, "Sn1": {"Vzz_1e21_V_per_m2": -9.28, "asymmetry": 0.0}, "Sn2": {"Vzz_1e21_V_per_m2": -1.68, "asymmetry": 0.0}}}, "structure": {"origin_choice": 2, "cell": {"a": 4.605, "c": 10.615}, "sites": [["Ce", "2c", 0.25, 0.25, 0.2419], ["Pt", "2a", 0.75, 0.25, 0], ["Pt", "2c", 0.25, 0.25, 0.6275], ["Sn", "2b", 0.75, 0.25, 0.5], ["Sn", "2c", 0.25, 0.25, 0.8724]], "relaxed_in": "r²SCAN", "starting_structure": "a measured one from the Crystallography Open Database"}, "ground_state": {"method": "r²SCAN", "program": "our DFT code", "energy_above_hull_meV_per_atom": 23, "magnetic_order": "ferromagnetic", "kind_of_order_is_decided_in_this_method": false}, "notes_on_the_results": {"notes": ["In 10²¹ V/m², Vzz comes out as +3.2 (asymmetry 0.00) at Ce. That isn't given as a value, since the f shell may be partly filled, and this calculation can't be relied on for which of its orbitals are filled.", "At Pt1, a coarser mesh of k-points changes the gradient by 10%.", "At Pt2, a coarser mesh of k-points changes the gradient by 12%.", "By Löwdin's projections, Pt1's d orbitals hold 9.11 electrons, and dxy + dx²−y² − (dxz + dyz)/2 − dz² is +0.02, with z along the axis of Vzz; Pt2's d orbitals hold 9.06 electrons, and dxy + dx²−y² − (dxz + dyz)/2 − dz² is −0.05, with z along the axis of Vzz. These counts move charge from anions to cations, so they compare only between sites with like neighbours, and to about 0.03 electron. A positive imbalance makes Vzz more positive, but uneven p orbitals, which aren't counted, often outweigh it.", "The gradient at Pt1 and Pt2 is what is left of large parts that cancel. In our repeats of gradients over 0.3 × 10²¹ V/m² that passed our other checks, our DFT code's and VASP's sizes differed by over a quarter at 3 of 36 sites of Pd and 12 of 55 of Pt.", "At Sn1 and Sn2, a coarser mesh of k-points may change the gradient by up to a quarter, or by 0.04 × 10²¹ V/m² where it is small.", "The remaining notes are on the crystal's structure and ground state.", "The crystal lies 23 meV per atom above another structure of this formula, one built by analogy in space group P2_1/m.", "The magnetic order is undecided, since the lowest states are too close to rank with confidence."]}, "run_times": {"this_property": ["Our DFT code, r²SCAN single point with electric field gradients, 2 runs (10 atoms, spin-polarised, 800 eV cutoff): 2.0 min (784 k-points) and 3.2 min (1,690 k-points) on 16 vCPUs (AMD EPYC).", "Our DFT code, r²SCAN single point (10 atoms, 384 k-points, spin-polarised): 78 s on 16 vCPUs (AMD EPYC).", "Together these used 1.7 vCPU-hours."]}}